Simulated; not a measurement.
{"formula": "SnS2", "space_group": "R-3m", "property": "point defect", "of": {"defect": "S vacancy", "site": ["S", "6c", 0, 0, 0.1385]}, "method": {"name": "HSE06 supercell at one k-point, with the atoms held where r²SCAN+rVV10 left them after a search in PBEsol, and corrected for its size", "program": "VASP 6.6.1, with our DFT code for the band gap and the permittivities, and pydefect 0.10.1 for the correction", "known_error": "Seven anion vacancies' levels were 0.5 eV from measured ones on average."}, "notes": ["Charges from +2 to 0 were calculated, in a supercell of 63 atoms whose images lie 9.7 Å apart. There, at one mean-value k-point, away from Γ, VASP relaxed nine defect structures with PBEsol, and then, with r²SCAN+rVV10, the best at each charge that the defect held. A relaxation stops, often at its first step in the second functional, once it is predicted to gain under 4 meV more in the first or 8 meV in the second, and that gain is counted. One that runs out of steps may have up to 50 meV left. The size correction (after Kumagai and Oba) uses a static permittivity of 5.6 to 16.9 by axis. Of three sites it is on the one that is lowest at a charge of +2, by 0.01 and 0.01 eV in PBEsol. Its other charges were started only there, and on another site its levels may differ.", "VASP then ran HSE06 on three of the defect's structures and on the perfect cell, with the atoms held. Those are the states that were stable in r²SCAN or might become so, and the hybrid hasn't tested any other charge. The valence-band top is the perfect cell's highest level, moved by r²SCAN's step from its k-point to the true top, and the gap of 2.3 eV is HSE06's by our DFT code. These values leave out spin–orbit coupling, which hardly changes the ground state's gap.", "The remaining notes are on the crystal's structure and ground state.", "The gap in r²SCAN+rVV10 is typically 20 to 30% too narrow, by our tests."], "caution": "Some of these results are doubtful; see the notes after them.", "structure": {"cell": {"a": 3.661, "c": 53.699}, "sites": [["Sn", "3a", 0, 0, 0], ["Sn", "6c", 0, 0, 0.4445], ["S", "6c", 0, 0, 0.1385], ["S", "6c", 0, 0, 0.2494], ["S", "6c", 0, 0, 0.3606]], "relaxed_in": "r²SCAN+rVV10", "starting_structure": "a calculated one from the Materials Cloud three-dimensional crystals database, as copied in the data set Massive Atomic Diversity"}, "values": {"host_band_gap_eV": 2.27, "stable_charges": [2, 1, 0], "further_charges_may_be_stable": true, "transition_levels": [{"charges": "+2/+1", "above_valence_band_eV": 1.28, "below_conduction_band_eV": 0.99}, {"charges": "+1/0", "above_valence_band_eV": 1.34, "below_conduction_band_eV": 0.92}]}, "ground_state": {"method": "r²SCAN+rVV10", "program": "our DFT code", "energy_above_hull_meV_per_atom": 0, "magnetic_order": "none"}, "notes_on_the_results": {"notes": ["As the Fermi level rises through the gap, the defect's charge goes from +2 to +1, then 0. (+2/+1) lies 1.28 eV above the valence-band top and 0.99 eV below the conduction-band bottom. (+1/0) lies 1.34 eV above the valence-band top and 0.92 eV below the conduction-band bottom. No negative state was found to be stable in the gap.", "Counting from the valence-band top, the study from r²SCAN+rVV10's energies, in the same gap, has (+2/+1) at 1.31 eV; (+1/0) at 1.39 eV.", "At a charge of +2, its 3 nearest Sn (at first 2.57 Å away) move about 0.3 Å outwards. At a charge of +1, with one unpaired electron and 66% of the atoms' spin on one Sn and two S, its 3 nearest Sn (at first 2.57 Å away) move by up to 0.3 Å outwards and 0.1 Å inwards. At a charge of 0, its 3 nearest Sn (at first 2.57 Å away) move by up to 0.4 Å outwards and 0.5 Å inwards.", "No run was made at a negative charge, since the search stops where PBEsol shows no level of the defect's own for more electrons, so such a state isn't ruled out.", "The study in r²SCAN has these doubts, which the hybrid hasn't tested. With the Fermi level at the valence-band top, Sn on S's site and a distant vacancy of Sn together cost 4.7 eV less, so there this vacancy may turn into such a pair.", "The charge +1 is stable by only 0.03 eV, which is within this method's error, so it may not be stable at all."]}, "run_times": {"this_property": ["Our DFT code, r²SCAN single point, 2 runs (9 atoms): 4 s (49 k-points) and 8 s (200 k-points) on 4 vCPUs (AMD EPYC).", "Our DFT code, r²SCAN single point with band energies, 3 runs (9 atoms): from 6 s (49 k-points, bands at 28 k-points) to 8 s (49 k-points, bands at 39 k-points) on 4 vCPUs (AMD EPYC), summing to 21 s.", "Our DFT code, HSE06 single point with band energies (9 atoms, 49 k-points, bands at 2 k-points): 26 s on 16 vCPUs (AMD EPYC).", "Our DFT code, r²SCAN DFPT Γ-point phonons, permittivity and Born charges with their ground state (9 atoms, 100 k-points, further k-points of its own for the field's response): 23 s on 16 vCPUs (AMD EPYC).", "pydefect, finite-size charge corrections, 10 runs: 2 to 4 s each on 4 vCPUs, summing to 25 s.", "Its runs, timed or not, include those on the perfect crystal, and the semilocal search for the defect's structures."]}}